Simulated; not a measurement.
{"formula": "Ca5(PO4)3F", "space_group": "P6_3/m", "property": "the elastic constants, and the bulk, shear and Young's moduli", "method": {"name": "small strains, starting from the crystal as relaxed in revPBE", "program": "our DFT code", "run_in": "revPBE", "as_run": ["Our DFT code strained the relaxed crystal, in revPBE."], "by_quantity": ["bulk modulus: revPBE, Hill's mean"], "in_general": "The cell is strained slightly along each independent direction, its atoms are relaxed, and the elastic constants are read from the stresses, in the ground state's own method and magnetic order. The moduli are Hill's means for a dense polycrystal at 0 K. They say how a perfect crystal gives at first, and nothing of when it yields or breaks. Our DFT code, VASP or ABINIT gives the forces and stresses, and our own scripts fit the constants to them. Outside our DFT code they also relax the atoms, and they correct VASP's stress for its cutoff."}, "notes": ["Our DFT code strained the relaxed crystal, in revPBE."], "structure": {"cell": {"a": 9.638, "c": 6.962}, "sites": [["Ca", "4f", "1/3", "2/3", 0.0014], ["Ca", "6h", -0.0042, 0.2434, 0.25], ["P", "6h", 0.3989, 0.3706, 0.25], ["O", "6h", 0.1555, 0.6668, 0.25], ["O", "6h", 0.5365, 0.1236, 0.25], ["O", "12i", 0.0814, 0.3404, 0.57], ["F", "2a", 0, 0, 0.25]], "relaxed_in": "revPBE", "starting_structure": "a measured one from the Crystallography Open Database"}, "values": {"bulk_modulus_in_GPa": 70, "shear_modulus_in_GPa": 36, "Young's_modulus_in_GPa": 92}, "notes_on_the_results": {"notes": ["Elastic constants in GPa (atoms relaxed under strains of about 1%, x along a and y in the plane of a and b): C₁₁ = 110, C₁₂ = 27.7, C₁₃ = 57.3, C₃₃ = 147, C₄₄ = 33.2.", "A polycrystal, by Hill's mean: bulk modulus 69.9 GPa, shear modulus 35.9 GPa, Young's modulus 92.0 GPa, Poisson's ratio 0.28."]}, "run_times": {"this_calculation": ["Our DFT code, revPBE relaxation in a fixed cell for the elastic constants, 5 runs (42 atoms, 45 k-points): from 8 s (2 steps) to 57 s (6 steps) on 16 vCPUs, summing to 2.0 min."]}}